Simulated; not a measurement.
{"formula": "PtOF2", "space_group": "Pca2_1", "property": "band gap", "method": {"name": "HSE06, without phonons or spin–orbit coupling, but for the values that name the coupling", "program": "dft", "known_error": "We have no test on such crystals, and in our tests on nine compounds of Pd, Pt or Ir without moments, none an oxide, fluoride or chloride, HSE06 missed the measured gap by 0.3 eV on average, either way."}, "notes": ["The change that spin–orbit coupling makes to the gap is from HSE06 made self-consistent with it.", "Coordinates of k are in the reciprocal axes of the conventional cell."], "values": {"band_gap_eV": 2.42, "gap_type": "indirect", "valence_top_at": "zone-boundary point k = (0, 0.5, 0)", "conduction_bottom_at": "Γ", "least_direct_gap_eV": 2.47, "least_direct_gap_at": "Γ", "band_gap_with_spin_orbit_eV": 2.24, "least_direct_gap_with_spin_orbit_eV": 2.41}, "structure": {"cell": {"a": 4.895, "b": 7.478, "c": 4.938}, "sites": [["Pt", "4a", 0.007, 0.1625, 0], ["O", "4a", 0.1461, 0.0721, 0.3508], ["F", "4a", 0.1541, 0.3816, 0.1218], ["F", "4a", 0.1644, 0.7339, 0.1675]], "relaxed_in": "r²SCAN+rVV10", "starting_structure": "a calculated one from the Open Quantum Materials Database"}, "ground_state": {"method": "r²SCAN+rVV10", "program": "dft", "energy_above_hull_meV_per_atom": 40, "band_gap_eV": 1.02, "band_gap_with_spin_orbit_eV": 0.84, "magnetic_order": "none"}, "run_times": {"this_property": ["HSE06 single point with band energies, 2 runs (16 atoms): 21 s (24 k-points, bands at 2 k-points) and 45 s (96 k-points, bands at 4 k-points) on 16 vCPUs (AMD EPYC).", "HSE06+SOC single point with band energies (16 atoms, 24 k-points, bands at 2 k-points): 2.6 min on 16 vCPUs (AMD EPYC).", "Together these used 59 vCPU-minutes."]}}